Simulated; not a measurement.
{"fragment": "CH3CHI", "formula": "C2H4I", "covered_by": "Me-amd*, 5 in the cell, or 3.1 a nm²", "abbreviations": {"Me-amd": "N,N'-dimethylacetamidinate, C4H9N2"}, "face": "Ru(0001)", "about": "Part of a network of reactions for the thermal atomic layer deposition of Ru on itself. The slab was cut from the crystal at rev-vdW-DF2's lattice (a = 2.711, c = 4.276 Å), and is 6.4 Å thick, with its lowest 50% of atoms held. In rev-vdW-DF2's tests of this slab with Cl, CO and an adatom, a finer k-mesh than the energies' moved an energy of adsorption by up to 0.01 eV (0.5%), a wider cell (where the site was the same) by 0.01 eV (0.6%), and more held layers by 0.07 eV (3.3%), where the percentages are of those energies' mean size.", "method": "Plane-wave PAW DFT in our DFT code. rev-vdW-DF2 made the structures and vibrations, from starts that learned potentials proposed, and r²SCAN+rVV10, optB88-vdW and RPBE are single points on those structures. optB88-vdW is close kin to rev-vdW-DF2, so their agreement shows little. RPBE has no dispersion, so it binds large fragments too weakly, to the slab and to each other. A star marks what is adsorbed. Energies are electronic, with no zero-point energy unless they say so. PET-MAD ran with D3 dispersion. The slab is Ru100, with its lowest 50 atoms held, in a cell of 1.59 nm² by 27.5 Å, with a dipole correction. Its k-mesh is 2×2 shifted for structures and 3×3 shifted for energies, which are extrapolated from a Gaussian smearing of 0.2 eV. Each energy had a search for lower electronic states. rev-vdW-DF2's also tested for a magnet, and the other methods have spin only where it found one. In a bond or a structure the slab's atoms are marked (s) and the layer's (l), and z is from the slab's highest atom under the layer alone. Atoms count as bonded within 1.22 times the sum of their covalent radii plus 0.1 Å, and hollows of different stacking aren't told apart. Wavenumbers are with the slab held still, so by the reduced mass the stretch of a bond to one of its atoms is too low, by up to about half where that atom is much the lighter. The layer is held still too, so the stretch of a heavy atom's bond to one of its light atoms can be several times too low. The layer's copies are spectators, and whatever the equation names is added to them. Every structure has that same count, which stay whole on the slab but are arranged anew, and its energy is taken against the layer alone, as its own search arranged it, which needn't be the lowest way. What is added can squeeze the spectators into the rest of a small cell, which can cost more than on a wide face at this coverage. Only a metal atom that is added, bare or in a complex, may bond to spectators, and not if one of its ligands is their like. Any other bond to one counts as another species, and so as another step. Whether such a layer would form, or last at a process's temperature, isn't tested here.", "the_layer_alone_in_rev-vdW-DF2": {"copies_by_their_bonds": {"N to 1 Ru (×2)": 3, "N to 1 Ru; N to 2 Ru": 2}}, "known_errors": ["Against 9 binding energies of H, O and small molecules on Ru, Rh and Ir, derived from measurements, the mean absolute error was 0.33 eV (29% of the mean size) in rev-vdW-DF2, 0.49 (43%) in r²SCAN+rVV10, 0.33 (29%) in optB88-vdW and 0.29 (25%) in RPBE. In rev-vdW-DF2, all of them were too strong. RPBE's error is mostly that of NH₃ and two alkanes, which it binds too weakly or not at all. In rev-vdW-DF2, 7 differences between them of over 0.2 eV (0.61 on average) were 25% off, and 100% had the right sign. So rev-vdW-DF2 missed our pass mark (0.2 eV and 25%, with differences under 50% off and 85% right in sign). Trends between faces are barely tested. No measured case had a halogen, a precursor or a large ligand, or was on Mo or a compound.", "That check is of clean faces. Among spectators only two values were checked, water's binding among O on Ru and CO's barrier to burning among O on Rh (with 0.44 of a layer, against the measured 0.5), and the mean absolute error was 0.18 eV (20% of the mean size) in rev-vdW-DF2, 0.33 (37%) in r²SCAN+rVV10, 0.18 (21%) in optB88-vdW and 0.27 (30%) in RPBE. These are too few for a pass.", "A lower arrangement may exist. A fragment that is no step's reactant has seldom had such a start.", "Of 161 random states and tops on covered faces, a search twice as long from another seed found one lower by over 0.1 eV for 29 (18%), by 1.12 eV at most, and only a higher one for 25. It found one for 1 of the 2 that had none.", "In 14 random cases with no spin in the narrower cells, VASP's r²SCAN+rVV10 gave the saddles' heights over their two ends within 0.008 eV of this program's on average (1.0% of their mean size), and 0.04 eV at worst."], "search": "The learned potential PET-MAD relaxed 73 starts, and then 32 changes to the lowest. Some were set aside, as it broke up (25 starts). Another learned potential relaxed the lowest again. DFT relaxed 4 of the proposed structures.", "reaction": "2 CH4(g) + HI(g) → CH3CHI* + 2.5 H2(g)", "its_energy_eV": {"covered": {"rev-vdW-DF2": 2.62, "r²SCAN+rVV10": 2.58, "optB88-vdW": 2.59, "RPBE": 5.07, "range": "2.49 eV, 77% of their mean size (0.04 eV without RPBE)", "signs": "agree"}, "clean": {"rev-vdW-DF2": 1.88, "r²SCAN+rVV10": 1.93, "optB88-vdW": 2.0, "RPBE": 3.33}}, "rise_from_the_clean_face_eV": {"rev-vdW-DF2": 0.74, "r²SCAN+rVV10": 0.66, "optB88-vdW": 0.59, "RPBE": 1.75, "range": "1.16 eV, 124% of their mean size (0.15 eV without RPBE)", "signs": "agree"}, "in_rev-vdW-DF2": {"bonded": "I to 1 Ru", "bonded_on_the_clean_face": "C to 1 Ru; H to 1 Ru (×2); I to 3 Ru", "bonds_to_the_slab_Å": {"I7–Ru(s)": [2.66]}, "own_bonds_Å": {"C1–H2": 1.2, "C1–H3": 1.11, "C1–H4": 1.1, "C1–C5": 1.46, "C5–H6": 1.1, "C5–I7": 2.18}, "bader_charge_e": -0.28, "bader_charges_e": {"C1": -0.01, "H2": -0.03, "H3": -0.01, "H4": 0.01, "C5": -0.35, "H6": -0.01, "I7": 0.12}, "work_function_eV": {"the_layer_alone": 2.63, "with_it": 2.82}, "wavenumbers_cm-1": "50 70 109 130 154 252 285 378 401 635 911 941 1062 1152 1196 1303 1384 1918 2909 2961 2998", "to_the_nearest_spectators_Å": ["H3–H(l) 2.47", "I7–H(l) 3.08", "I7–N(l) 3.39"], "structure_Å": "C1 0.00 0.00 2.99; H2 -0.32 0.54 1.97; H3 0.53 0.78 3.56; H4 0.73 -0.73 2.61; C5 -1.11 -0.56 3.74; H6 -1.72 0.14 4.32; I7 -2.51 -1.68 2.50; Ru(s) -1.78 -1.76 -0.06; H(l) 2.69 1.94 3.30; H(l) -4.98 -3.13 3.62; N(l) -0.31 -4.22 2.04"}, "notes": ["Some of the clean face's values are from a cell of another width."], "doubts": ["Some of these results are doubtful; see the notes after them."], "notes_on_the_results": {"doubts": ["In rev-vdW-DF2 1 of 3 starts of CH3CHI* on the clean face didn't stay as they were. The lowest of those became CH3CH* + I*, 3.35 eV below the given state, which may be short-lived."]}, "run_times": ["a search for a fragment's layers with the learned potential PET-MAD (220 atoms): 5,787 s on 16 vCPUs (AMD EPYC).", "anneals by molecular dynamics, and relaxations with a learned potential, and not DFT (175 atoms): 136 s on one shared H100.", "relaxations with a learned potential, and not DFT, 2 runs (175 to 182 atoms): 3 to 4 s each on one shared H100.", "rev-vdW-DF2 relaxation of a slab in our DFT code, 8 runs (175 to 182 atoms): 212 to 1,855 s each on 16 vCPUs (AMD EPYC, Intel Xeon).", "rev-vdW-DF2 single point on a slab in our DFT code, with a search for lower electronic states, 2 runs (175 atoms): 83 to 777 s each on 16 vCPUs (AMD EPYC).", "a search for a fragment's poses with the learned potential PET-MAD (107 atoms): 808 s on 16 vCPUs (AMD EPYC).", "a search for a fragment's poses among spectators with the learned potential PET-MAD (182 atoms): 1,181 s on 16 vCPUs (AMD EPYC).", "a run of our DFT code that needed more memory, 2 runs (175 to 182 atoms): 310 to 925 s each on 16 vCPUs (AMD EPYC, Intel Xeon).", "rev-vdW-DF2 single point on a slab in our DFT code, with a search for lower electronic states, 2 runs (175 to 182 atoms): 469 to 1,927 s each on 32 vCPUs (AMD EPYC, Intel Xeon).", "r²SCAN+rVV10 single point on a slab in our DFT code, with a search for lower electronic states, 2 runs (175 to 182 atoms): 572 to 809 s each on 16 vCPUs (AMD EPYC, Intel Xeon).", "optB88-vdW single point on a slab in our DFT code, with a search for lower electronic states, 2 runs (175 to 182 atoms): 197 to 267 s each on 16 vCPUs (AMD EPYC, Intel Xeon).", "RPBE single point on a slab in our DFT code, with a search for lower electronic states, 2 runs (175 to 182 atoms): 273 to 417 s each on 16 vCPUs (Intel Xeon).", "rev-vdW-DF2 force constants of an adsorbate by finite differences in our DFT code, 2 runs (182 atoms): 747 to 1,843 s each on 16 vCPUs (AMD EPYC, Intel Xeon)."]}